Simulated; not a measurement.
{"formula": "LiNp5S8", "space_group": "P1", "property": "a calculation that gave no result", "of": {"calculation": "an absorption spectrum", "settings": {"gap": "HSE06", "wavelength": 589, "thickness": 500}}, "method": {"name": "an absorption spectrum, for the crystal as relaxed in r²SCAN", "program": "dft"}, "notes": ["The remaining notes are on the crystal's structure and ground state.", "A partly filled 5f shell has several states in r²SCAN, and a calculation can end in one that is up to 0.1 eV per atom above the lowest, with another gap and another ranking of the magnetic orders. An order of the 5f electrons can distort a crystal far more here than it really does: in our tests it strained a cubic one by 3.5%.", "The ground state's moments on neptunium are the spins alone, without the orbital moments that spin–orbit coupling brings. The real moments on neptunium, and their order, may be quite different, or they may vanish.", "With moments on an open 5f shell, the gap in r²SCAN was typically one to two thirds of HSE06's in our tests, both without spin–orbit coupling, which may narrow them.", "With spin–orbit coupling a gap in r²SCAN is usually too narrow, so it needn't be nearer the real one than the gap without.", "r²SCAN can choose the wrong magnetic order, or give one to a crystal that really has none."], "caution": "The crystal's structure or ground state is in some doubt; see the notes after the results.", "structure": {"cell": {"a": 7.328, "b": 7.336, "c": 7.342, "alpha": 109.7, "beta": 108.71, "gamma": 109.55}, "sites": [["Li", "1a", 0, 0, 0], ["Np", "1a", 0.1568, 0.8814, 0.5304], ["Np", "1a", 0.2854, 0.5058, 0.7849], ["Np", "1a", 0.5369, 0.6192, 0.412], ["Np", "1a", 0.6597, 0.1234, 0.2743], ["Np", "1a", 0.7938, 0.3873, 0.9174], ["S", "1a", 0.0631, 0.3987, 0.3089], ["S", "1a", 0.2755, 0.7485, 0.1691], ["S", "1a", 0.4143, 0.2593, 0.0108], ["S", "1a", 0.4311, 0.2654, 0.528], ["S", "1a", 0.5511, 0.9041, 0.8], ["S", "1a", 0.7668, 0.761, 0.1551], ["S", "1a", 0.9109, 0.1114, 0.6513], ["S", "1a", 0.925, 0.6177, 0.6714]], "relaxed_in": "r²SCAN", "starting_structure": "a calculated one from the Alexandria database"}, "ground_state": {"method": "r²SCAN", "program": "dft", "energy_above_hull_meV_per_atom": 23, "magnetic_order": "ferromagnetic", "kind_of_order_is_decided_in_this_method": false}, "notes_on_the_results": {"notes": ["The electrons settled in another state when the spectrum was calculated.", "The remaining notes are on the crystal's structure and ground state.", "The crystal's relaxation began in space group I-4 with 14 atoms in the primitive cell, and didn't keep that symmetry.", "The magnetic order is undecided, since an order that lay near or below parallel spins in rougher runs has no final run on this structure."]}, "run_times": {"this_calculation": ["r²SCAN single point with independent-particle optics, with its SCF unconverged, 4 runs (14 atoms, 6×6×6 k-mesh, spin-polarised): from 10 min (1 k-point for the optics, 81 empty bands) to 19 min (118 empty bands) on 16 vCPUs, summing to 58 min.", "r²SCAN single point with independent-particle optics (14 atoms, 6×6×6 k-mesh, 1 k-point for the optics, 81 empty bands, spin-polarised): 26 min on 32 vCPUs (Intel Xeon).", "Together these used 29 vCPU-hours."]}}